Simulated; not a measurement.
{"formula": "YCu2Sb2O4Se2", "space_group": "I4/mmm", "property": "optical response and colour of a metal", "method": {"name": "r²SCAN+rVV10", "program": "dft", "known_error": "In our tests on 21 metals, its reflectance near 633 nm missed the measured one by 4 percentage points in the median, but by 19 to 28 in copper, TiN and AuAl₂, and in an earlier test by 38 in VN."}, "notes": ["The spectrum is that of independent particles, without local fields or spin–orbit coupling. The free electrons' damping isn't calculated, but taken as 0.1 eV. The transitions between bands are smeared by 0.1 eV, and their lifetimes, which would smooth peaks and dips, are left out.", "A reflectance is a flat surface's at normal incidence, and the colour is that of its mirror reflection in daylight. They and ε are means over polarisations. The film is free-standing and has that mean ε, and the sunlight is AM1.5G. The sphere is far smaller than the wavelength, and a value for a range is a mean over photon energy.", "The lowest plasmon is taken as the first energy at which ε₁ rises through zero with an ε₂ under 2, or under 5 if that zero is sharp. The strongest peak of energy loss can lie far higher."], "structure": {"cell": {"a": 3.769, "c": 24.354}, "sites": [["Y", "2a", 0, 0, 0], ["Cu", "4d", 0, 0.5, 0.25], ["Sb", "4e", 0, 0, 0.3997], ["O", "8g", 0, 0.5, 0.0574], ["Se", "4e", 0, 0, 0.1868]], "relaxed_in": "r²SCAN+rVV10", "starting_structure": "a calculated one from the Open Quantum Materials Database"}, "values": {"unscreened_plasma_energy_of_free_electrons_eV": 2.03, "least_unscreened_plasma_energy_over_polarisations_eV": 0.57, "polarisation_of_plasmon_and_onset": "across c", "lowest_plasmon_eV": 1.2, "interband_onset_eV": null, "width_of_clear_window_above_plasmon_eV": 0.58, "reflectance_percent": {"450 nm": 25, "550 nm": 28, "633 nm": 27, "650 nm": 27}, "permittivity_at_633_nm": {"ε1": 8.2, "ε2": 4.0}, "interband_ε2": {"0.5 eV": 31, "0.75 eV": 5.4, "1 eV": 1.3, "1.25 eV": 1.3, "1.5 eV": 1.2, "2 eV": 3.9, "3 eV": 4.9, "5 eV": 5.8}, "colour_CIELAB": {"L*": 59, "a*": -2, "b*": 3, "C*": 4}, "sunlight_absorbed_by_an_opaque_piece_percent": 68, "daylight_through_a_10_nm_film_percent": 57, "width_of_hyperbolic_range_eV": 0.55, "absorption_of_a_small_sphere_in_water_um2_per_um3": {"400 to 700 nm": 8.3, "700 to 1350 nm": 9.3}, "mean_interband_ε2_from_800_to_2500_nm": 5.7}, "ground_state": {"method": "r²SCAN+rVV10", "program": "dft", "energy_above_hull_meV_per_atom": 10, "magnetic_order": "none"}, "notes_on_the_results": {"notes": ["The free electrons' plasma energy is 2.03 eV (2.5 across c and 0.6 along c). The plasmon is given for light polarised across c, where the crystal conducts best. With the transitions between bands, the lowest plasmon lies at 1.20 eV, where that polarisation's ε₁ rises through zero and ε₂, with the free electrons' part, is 0.44. By axis, the lowest plasmons are: 1.20 eV across c and none under 8 eV (a zero at 0.12 eV is too damped) along c.", "Up to 8 eV, the mean ε₂ of the transitions between bands has local peaks of 31 at 0.5 eV, 8.9 at 4.0 eV and 8.7 at 6.2 eV. For light polarised across c, the ε₂ of the transitions between bands is already over 1 at 0.3 eV, the lowest energy that is looked at, so no onset is given. But it falls under 1 higher up. Counting only energies below 5 eV, it stays there longest from 0.98 eV, and that stretch ends at 1.78 eV. It stays under 1 from the plasmon up to 1.78 eV, which is a clear window of 0.58 eV.", "At 633 nm, depending on the polarisation, it reflects 25% across c and 31% along c, a contrast of 6 points.", "Between 0.5 and 5 eV, a small sphere of it in water absorbs with its most prominent peak at 1.06 eV, where its cross-section for each volume is 78 μm² per μm³ and ε is −3.4 + 0.94i for the polarisation that absorbs most. The sphere's plasmon needs ε₁ near −3.5 and a small ε₂.", "From 0.62 eV to 1.17 eV the crystal is hyperbolic: ε₁ is negative for one polarisation and positive for another, and in both larger in size than ε₂. The loss matters least at 1.00 eV, where ε is −5.2 + 1.4i across c and 9.0 + 2.4i along c. Its lower end is set by the negative ε₁, and just beyond it ε is −30 + 30i across c. Its upper end is set by the negative ε₁, and just beyond it ε is −0.39 + 0.47i across c."]}, "run_times": {"this_property": ["r²SCAN+rVV10 single point with independent-particle optics (11 atoms, 400 k-points, 100-point k-mesh for the optics, 126 bands, k·p interpolation between the k-points): 67 s on 4 vCPUs (AMD EPYC)."]}}